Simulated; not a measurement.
{"formula": "Na2Cr(CO3)(SO4)", "space_group": "P2_1/m", "property": "magnetic ground state among collinear orders", "method": {"name": "r²SCAN+U (U = 1 eV on Cr)", "program": "dft", "known_error": "On oxides and halides with a U in our tests, it told rightly whether a magnet has a net moment or is an antiferromagnet in 158 of 184, missed measured ordered moments by 0.3 μB on average, and gave an order to 10 of 11 that really have none. Its competing phases and elements may have used any of our builds. Put on one zero, their energies agreed within 0.13 meV per atom in nine of ten, but about one magnetic run in fifty ended in another state."}, "notes": ["The moments are spins alone, and a site's is that within a sphere whose radius is about 0.4 of its atom's shortest bond.", "In our tests on oxides, the gap in r²SCAN with a U missed measured ones by 0.5 eV on average, and was about as often too wide as too narrow."], "caution": "Some of these results are doubtful; see the notes after them.", "structure": {"cell": {"a": 5.072, "b": 7.211, "c": 8.689, "beta": 91.74}, "sites": [["Na", "4f", 0.2396, -0.0014, 0.2858], ["Cr", "2e", 0.7826, 0.25, 0.1346], ["C", "2e", 0.7223, 0.25, 0.4128], ["S", "2e", 0.2779, 0.25, 0.8992], ["O", "2e", 0.1628, 0.25, 0.0559], ["O", "2e", 0.5251, 0.25, 0.3116], ["O", "2e", 0.5737, 0.25, 0.9232], ["O", "2e", 0.6918, 0.25, 0.5546], ["O", "2e", 0.9524, 0.25, 0.3495], ["O", "4f", 0.1969, 0.0822, 0.8153]], "relaxed_in": "r²SCAN+U (U = 1 eV on Cr)", "starting_structure": "a calculated one from the Materials Project"}, "values": {"magnetic_order": "antiferromagnetic", "kind_of_order_is_decided_in_this_method": true, "net_moment_μB_per_formula_unit": 0.0, "site_moments_μB": {"Cr": [3.15, -3.15]}, "list_of_orders": [{"order": "the ground state's order (spins opposed in half of the Cr–Cr pairs at 4.86 Å, all at 5.07 Å and half at 7.57 Å)", "energy_meV_per_magnetic_atom": -3.2}, {"order": "spins opposed in half of the Cr–Cr pairs at 4.86 Å, none at 5.07 Å and half at 7.57 Å", "energy_meV_per_magnetic_atom": -2.6}, {"order": "spins opposed in all of the Cr–Cr pairs at 4.86 Å, all at 5.07 Å and all at 7.57 Å", "energy_meV_per_magnetic_atom": -0.5}, {"order": "spins opposed in all of the Cr–Cr pairs at 4.86 Å, all at 5.07 Å and none at 7.57 Å", "energy_meV_per_magnetic_atom": -0.5}, {"order": "parallel spins", "energy_meV_per_magnetic_atom": 0}]}, "ground_state": {"method": "r²SCAN+U", "program": "dft", "energy_above_hull_meV_per_atom": 136}, "notes_on_the_results": {"notes": ["By their coarse meshes of k-points, the list's energies can be several meV off.", "Spins are opposed in half of the Cr–Cr pairs at 4.86 Å and in all at 5.07 Å. The spins form alternating (110) layers, 4.1 Å apart.", "This is the lowest state found from ten collinear starts. The list's distances and energies, per Cr, are from rougher runs with fewer k-points, on the structure relaxed from parallel spins. With the full k-points, and relaxed only where that promised a gain, this state lies 3.2 meV per Cr below parallel spins. Relaxing this order promised next to no gain, so its structure is the one to which the parallel start relaxed. The list leaves out further states, from 0.0 up.", "The electrons with a U may settle in several states, and this is the lowest that a search found in this cell."]}}